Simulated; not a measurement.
{"material": "amorphous Si₅₅B₂₄Zn₁₂P₉ oxide", "family": "silicate glasses and oxynitrides", "design": {"base": "Si", "second": "B", "second_percent": 24, "third": "P", "third_percent": 9, "fourth": "Zn", "fourth_percent": 12, "nitrogen": 0}, "nominal_atomic_percent": {"B": 8.56, "O": 64.35, "P": 3.21, "Si": 19.61, "Zn": 4.28}, "method": "One cell of this glass, which learned potentials quenched from the melt and DFT then relaxed. One cell's values scatter about the glass's. Springs kept the hot anions from pairing. So fast a quench leaves more disorder than a real glass has, and the composition may really crystallise or unmix. VASP then calculated the cells in r²SCAN+rVV10 at one k-point, without spin. A cell counts as relaxed if no force is over 0.15 eV/Å. A learned potential proposes how the ions follow a strain or a field, and directions in which it slides are pinned. That can leave one cell's modulus a fifth too high. The moduli are Voigt's averages, an upper bound. Neighbours are counted within 1.32 times the cation's usual distance to its three nearest anions, and their means are over the cations. The mean bond length averages each kind of bond's median. The formation energy is from the elements' crystals and molecules, whose runs had their own cutoff and k-meshes, with no correction. The electrons' responses are plain r²SCAN's. The spectrum is of independent electrons on a finer mesh, with the empty bands raised by HSE06's shift. Tauc's line is fitted where α is 30,000 to 200,000 per cm, and no gap is given where it ends well below the cells' lowest transitions. The index is at 633 nm, from ε∞ in a finite field, with that spectrum's dispersion.", "check_against_measurements": {"summary": "Against measurements on dense films and bulk glasses of oxides and oxynitrides, this method's mean error, and its root-mean-square error in a change, were: density 1% low and 5% (45 cases); Young's modulus 18% low and 21% (29 cases); index 1% high and 3% (34 cases); dielectric constant κ 3% low and 37% (76 cases); Tauc gap 13% low and 23% (31 cases, and 1 with no value). Over amorphous materials of all sorts, they were 1% high and 2% for 50 bond lengths, and 1% high and 13% for 53 coordination numbers. No formation energy or thermal conductivity was compared.", "properties": {"density": {"bar": "met", "least_change_taken_as_resolved": "12%"}, "Young's modulus": {"bar": "missed, with an error in a change of 21% (23% among films), against a bar of 11% and 64% for predicting no change", "least_change_taken_as_resolved": "26%"}, "refractive index": {"bar": "missed, with an error in a change of 4.1% among films, against a bar of 3.5% and 19% for predicting no change", "least_change_taken_as_resolved": "7%"}, "dielectric constant κ": {"bar": "missed, with an error in a change of 37% (45% among films), against a bar of 15% and 90% for predicting no change", "least_change_taken_as_resolved": "57%"}, "Tauc gap": {"bar": "missed, with an error in a change of 23%, against a bar of 9% and 39% for predicting no change", "least_change_taken_as_resolved": "26%"}, "mean bond length": {"bar": "missed, with an error in a change of 2.7% among films, against a bar of 2% and 22% for predicting no change", "least_change_taken_as_resolved": "4%"}, "mean coordination number": {"bar": "missed, with an error in a change of 13% (15% among films), against a bar of 10% and 69% for predicting no change", "least_change_taken_as_resolved": "17%"}}}, "atoms_in_the_cell": {"B": 9, "O": 66, "P": 3, "Si": 20, "Zn": 5}, "density_g_per_cm3": 2.409, "youngs_modulus_gpa": 57.079, "mean_coordination": 3.73, "mean_bond_length_angstrom": 1.609, "formation_energy_ev_per_atom": -2.673, "static_dielectric_constant": 4.444, "refractive_index": 1.498, "tauc_gap_ev": 5.845, "bulk_modulus_gpa": 31.163, "shear_modulus_gpa": 23.888, "electronic_dielectric_constant": 2.219, "hse06_gap_between_levels_at_gamma_ev": 5.428, "failures": [], "structure_from_the_learned_potential": {"cubic_cell_side_angstrom": 11.379, "positions_angstrom": {"B": [[6.974, 1.716, 8.89], [5.87, 10.393, 5.606], [9.011, 6.328, 7.688], [4.638, 1.132, 9.443], [7.824, 10.817, 1.815], [1.116, 3.09, 9.115], [2.709, 4.281, 4.263], [7.694, 0.755, 5.914], [3.053, 9.527, 2.099]], "O": [[9.21, 7.426, 2.036], [10.211, 7.03, 7.642], [2.558, 1.157, 2.323], [0.253, 0.006, 6.524], [0.304, 6.79, 1.707], [5.398, 5.758, 1.165], [3.172, 7.553, 5.286], [10.596, 8.866, 9.253], [0.085, 2.287, 9.505], [10.876, 2.1, 5.133], [2.148, 3.489, 9.915], [8.471, 9.797, 10.515], [10.596, 2.691, 0.62], [1.559, 9.621, 5.004], [5.618, 1.851, 8.784], [9.335, 4.884, 11.332], [11.007, 8.981, 2.806], [4.348, 9.928, 2.159], [5.084, 1.957, 2.246], [3.108, 3.323, 1.014], [3.267, 4.909, 5.405], [8.998, 0.727, 6.352], [5.19, 10.508, 6.777], [1.074, 0.883, 0.062], [2.576, 10.426, 7.31], [7.075, 11.017, 5.46], [1.468, 4.747, 3.82], [0.791, 7.138, 4.427], [4.616, 4.277, 10.486], [3.237, 6.307, 8.048], [9.07, 3.738, 6.172], [6.991, 5.574, 3.301], [10.159, 10.932, 4.404], [4.361, 6.064, 3.441], [8.808, 7.274, 10.406], [9.108, 3.829, 2.438], [4.005, 1.721, 10.504], [5.986, 7.932, 2.599], [9.88, 0.565, 10.69], [7.055, 1.972, 5.896], [10.586, 8.709, 0.411], [3.314, 3.265, 3.668], [2.596, 8.494, 2.883], [10.423, 5.342, 4.096], [9.36, 9.383, 7.064], [0.192, 0.151, 2.362], [8.863, 5.391, 8.688], [6.909, 5.458, 10.467], [9.15, 10.664, 1.999], [8.049, 6.577, 6.768], [4.584, 6.885, 10.33], [7.921, 2.736, 0.29], [0.486, 8.796, 7.195], [4.254, 11.268, 9.09], [5.879, 6.659, 8.193], [6.9, 10.384, 2.672], [5.553, 6.509, 5.696], [7.447, 0.154, 0.688], [4.225, 8.722, 8.491], [7.827, 2.602, 8.303], [1.071, 3.564, 7.835], [5.357, 9.625, 4.596], [6.563, 4.396, 6.823], [7.452, 0.615, 9.533], [0.506, 5.262, 6.073], [2.19, 10.174, 1.264]], "P": [[10.401, 8.599, 7.718], [0.43, 5.652, 4.597], [10.654, 7.828, 1.744]], "Si": [[8.469, 5.71, 10.254], [4.073, 10.195, 7.894], [5.643, 9.437, 3.006], [6.518, 6.006, 6.881], [5.77, 6.316, 2.633], [9.591, 8.652, 10.522], [3.456, 3.219, 10.825], [11.095, 1.598, 10.933], [4.403, 7.129, 8.726], [8.368, 0.015, 10.689], [7.663, 3.213, 6.796], [2.033, 8.227, 4.35], [5.383, 5.626, 10.959], [9.208, 3.512, 0.846], [10.426, 0.595, 5.6], [10.47, 10.507, 2.901], [1.535, 0.253, 1.48], [4.137, 6.286, 5.011], [1.229, 10.099, 6.519], [3.568, 2.417, 2.289]], "Zn": [[10.903, 3.468, 6.712], [8.773, 5.787, 2.84], [6.499, 2.151, 1.205], [9.745, 3.374, 4.177], [2.1, 5.128, 7.285]]}}, "structure_relaxed_by_dft": {"cubic_cell_side_angstrom": 11.374, "positions_angstrom": {"B": [[6.974, 1.725, 8.893], [5.863, 10.381, 5.605], [9.017, 6.319, 7.672], [4.631, 1.127, 9.458], [7.817, 10.821, 1.816], [1.112, 3.1, 9.116], [2.702, 4.288, 4.258], [7.69, 0.751, 5.917], [3.05, 9.503, 2.083]], "O": [[9.199, 7.422, 2.019], [10.217, 7.029, 7.643], [2.573, 1.14, 2.328], [0.253, 0.013, 6.527], [0.292, 6.781, 1.707], [5.429, 5.746, 1.177], [3.162, 7.559, 5.28], [10.568, 8.878, 9.235], [0.083, 2.293, 9.506], [10.862, 2.108, 5.125], [2.155, 3.487, 9.906], [8.462, 9.798, 10.537], [10.604, 2.698, 0.625], [1.542, 9.626, 4.993], [5.617, 1.855, 8.815], [9.338, 4.892, 11.33], [10.988, 8.971, 2.796], [4.352, 9.885, 2.139], [5.089, 1.986, 2.23], [3.08, 3.321, 1.025], [3.258, 4.917, 5.403], [8.996, 0.729, 6.36], [5.193, 10.486, 6.782], [1.085, 0.885, 0.061], [2.583, 10.413, 7.298], [7.065, 11.014, 5.46], [1.464, 4.765, 3.81], [0.78, 7.138, 4.424], [4.625, 4.255, 10.512], [3.277, 6.287, 8.015], [9.061, 3.745, 6.16], [6.994, 5.552, 3.334], [10.15, 10.932, 4.402], [4.36, 6.066, 3.443], [8.791, 7.272, 10.386], [9.085, 3.817, 2.438], [3.989, 1.71, 10.519], [6.01, 7.912, 2.615], [9.887, 0.558, 10.7], [7.05, 1.973, 5.902], [10.584, 8.692, 0.4], [3.299, 3.262, 3.672], [2.577, 8.484, 2.876], [10.41, 5.348, 4.086], [9.361, 9.368, 7.034], [0.202, 0.138, 2.356], [8.864, 5.382, 8.675], [6.911, 5.439, 10.455], [9.144, 10.676, 2.002], [8.058, 6.565, 6.746], [4.59, 6.863, 10.33], [7.936, 2.731, 0.267], [0.486, 8.798, 7.198], [4.249, 11.262, 9.087], [5.902, 6.668, 8.195], [6.89, 10.372, 2.659], [5.545, 6.529, 5.698], [7.444, 0.18, 0.694], [4.228, 8.713, 8.501], [7.82, 2.618, 8.301], [1.054, 3.587, 7.839], [5.34, 9.625, 4.586], [6.549, 4.403, 6.814], [7.467, 0.622, 9.524], [0.501, 5.254, 6.055], [2.19, 10.16, 1.25]], "P": [[10.395, 8.594, 7.704], [0.419, 5.654, 4.585], [10.643, 7.823, 1.736]], "Si": [[8.469, 5.702, 10.239], [4.076, 10.182, 7.898], [5.645, 9.417, 3.004], [6.52, 6.015, 6.872], [5.78, 6.298, 2.649], [9.576, 8.649, 10.511], [3.446, 3.213, 10.835], [11.098, 1.6, 10.933], [4.418, 7.122, 8.728], [8.369, 0.026, 10.689], [7.653, 3.222, 6.793], [2.02, 8.229, 4.345], [5.391, 5.608, 10.965], [9.212, 3.516, 0.844], [10.419, 0.598, 5.601], [10.465, 10.504, 2.901], [1.548, 0.247, 1.475], [4.13, 6.292, 5.015], [1.23, 10.1, 6.515], [3.562, 2.419, 2.294]], "Zn": [[10.906, 3.462, 6.687], [8.775, 5.793, 2.851], [6.507, 2.143, 1.181], [9.696, 3.382, 4.189], [2.093, 5.132, 7.288]]}}, "run_times": ["melt and quench on the learned potential PET-MAD-S 1.6 (with VASP's single points, to correct its pressure), 6 runs (99 to 104 atoms): 5,603 to 8,614 s each on 4 vCPUs (AMD EPYC, Intel Xeon).", "r²SCAN+rVV10 relaxation in VASP, 6 runs (99 to 104 atoms): 625 to 1,661 s each on 16 vCPUs (AMD EPYC, Intel Xeon).", "r²SCAN response to a field in VASP, 4 runs (99 to 103 atoms): 1,483 to 2,272 s each on 16 vCPUs (AMD EPYC).", "r²SCAN response to a field in VASP (again, by damped steps, as the Born charges had missed their sum rule), 2 runs (101 to 103 atoms): 1,247 to 3,015 s each on 16 vCPUs (AMD EPYC, Intel Xeon).", "r²SCAN+rVV10 force constants in VASP, 4 runs (99 to 103 atoms): 1,136 to 1,792 s each on 16 vCPUs (AMD EPYC, Intel Xeon).", "r²SCAN+rVV10 elastic constants in VASP, 6 runs (99 to 104 atoms): 1,526 to 2,682 s each on 16 vCPUs (AMD EPYC, Intel Xeon).", "HSE06 levels in VASP, 4 runs (99 to 103 atoms): 176 to 202 s each on 16 vCPUs (AMD EPYC, Intel Xeon).", "r²SCAN optical spectrum in VASP, 4 runs (99 to 103 atoms): 472 to 792 s each on 16 vCPUs (AMD EPYC, Intel Xeon)."]}